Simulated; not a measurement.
{"material": "amorphous Hf₀.₉Dy₀.₁O₁.₉₅ on 4H-SiC", "family": "amorphous insulators on GaN and silicon carbide", "design": {"channel": "4H-SiC", "host": "Hf", "guest": "Dy", "share": 0.1, "nitrogen": 0}, "what": "one periodic stack of amorphous Hf₀.₉Dy₀.₁O₁.₉₅ and 4H-SiC(0001), with two interfaces", "formula": "Dy4Hf31C120H24O80Si120", "method": "Quenched from the melt with the learned potential PET-MAD, and partly relaxed in r²SCAN (our DFT code) with the channel's inner planes held. The barriers use this stack's line-up, HSE06 edges for the channel, and dielectric-dependent PBE0 edges for the vibrating glass. The channel is two mirrored halves, whose backs are capped with hydrogen and face each other across a gap.", "check_against_measurements": {"summary": "Barriers for holes were compared with 18 photoemission values from three groups, mostly of simple oxides on GaN. A change of insulator within one group's values was 0.63 eV off, against 1.03 eV for predicting no change, but among the metal oxides alone it was hardly better than predicting no change. Barriers for electrons failed the same check (1.6 eV off, no better than no change), and oxynitrides, the interface's own dipole and the other properties are unchecked.", "properties": {"barrier for holes": {"bar": "missed, with an error in a change of 0.63 eV, where 0.5 was allowed and predicting no change gives 1.03", "least_change_taken_as_resolved": "0.65 eV"}}, "failed": {"barrier for electrons": "an error in a change of 1.63 eV, against a bar of 0.50 and 1.60 for predicting no change"}}, "known_limit": "Against 12 measured cases on GaN and SiC, ten of this method's conduction edges were within about 0.8 eV, as often high as low. MgO's was about 3 eV too low, and that of an oxide of Al and Ti 1.5 eV too high. So a change in the barrier for electrons between insulators was no better than predicting none. Where our DFT code holds a lanthanide's 4f shell in the core, it uses pslibrary's PAW files with an added f projector. That projector was set by agreement with VASP, so a repeat in VASP isn't wholly independent.", "caveats": ["The learned potential treated Dy as Y. DFT has Dy with its 4f shell in the core, so the edges leave out any 4f levels.", "By our own rule, a cell is partly crystallised if its cations' strongest Bragg peak is over half a perfect crystal's. Glassy ones have 0.15 to 0.4 of it, and some lie between.", "The hybrid's gaps of these glasses can miss those of real films by about 2 eV either way. Silica's is 9.9 eV against a measured 8.9 (Afanas'ev and Stesmans, 2000), and MgO's barriers on GaN are 2.3 eV for holes and 0.1 for electrons, against a measured 1.2 and 2.8 (Supardan and colleagues, 2019)."], "against_photoemission": "This very pair wasn't compared. In the check's HfO₂ on 4H-SiC, the insulator's conduction edge over the channel's valence edge is 0.23 eV above one group's measured value, and the barrier for holes is 0.57 eV above one group's measured value. This design may miss by another amount.", "quench_ps": 13.8, "partly_crystallised": false, "strongest_bragg_peak_of_the_cations": 0.275, "barriers_ev": {"electrons": 0.7, "holes": 2.182}, "r2scan_gap_at_one_k_point_ev": 2.243, "largest_force_left_ev_angstrom": 0.187, "structure_from_learned_potential": {"lattice_angstrom": [[9.228, 5.328, 0.0], [-9.228, 5.328, 0.0], [0.0, 0.0, 46.031]], "sites_fractional": [["Si", 0.9989, 0.5019, 0.5945], ["Si", 0.1693, 0.835, 0.5944], ["Si", 0.0035, 0.0048, 0.5956], ["Si", 0.172, 0.3405, 0.5947], ["Si", 0.34, 0.6733, 0.5944], ["Si", 0.3384, 0.1717, 0.5967], ["Si", 0.5056, 0.505, 0.5939], ["Si", 0.6662, 0.8374, 0.5966], ["Si", 0.5008, 0.006, 0.5964], ["Si", 0.6692, 0.3397, 0.5956], ["Si", 0.8393, 0.675, 0.5962], ["Si", 0.8391, 0.1715, 0.5971], ["C", 0.1684, 0.6676, 0.5815], ["C", 0.3343, 0.004, 0.582], ["C", 0.1708, 0.1716, 0.5824], ["C", 0.3379, 0.5056, 0.581], ["C", 0.5028, 0.8405, 0.5816], ["C", 0.5023, 0.3356, 0.5813], ["C", 0.6723, 0.6732, 0.5822], ["C", 0.8354, 0.0035, 0.5828], ["C", 0.6709, 0.1715, 0.5832], ["C", 0.8353, 0.506, 0.5817], ["C", 0.0037, 0.8382, 0.5816], ["C", 0.0029, 0.3373, 0.5818], ["Si", 0.1668, 0.6666, 0.5405], ["Si", 0.3335, 0.0009, 0.5409], ["Si", 0.1675, 0.1673, 0.541], ["Si", 0.3339, 0.5009, 0.5404], ["Si", 0.5006, 0.8349, 0.5408], ["Si", 0.5001, 0.3331, 0.5406], ["Si", 0.6681, 0.6681, 0.541], ["Si", 0.8333, 0.0005, 0.5413], ["Si", 0.6674, 0.1672, 0.5415], ["Si", 0.8334, 0.5011, 0.5407], ["Si", 0.0002, 0.834, 0.5407], ["Si", 0.0002, 0.3337, 0.5407], ["C", 0.1667, 0.5, 0.5271], ["C", 0.3333, 0.8333, 0.5271], ["C", 0.1667, 1.0, 0.5271], ["C", 0.3333, 0.3333, 0.5271], ["C", 0.5, 0.6667, 0.5271], ["C", 0.5, 0.1667, 0.5271], ["C", 0.6667, 0.5, 0.5271], ["C", 0.8333, 0.8333, 0.5271], ["C", 0.6667, 1.0, 0.5271], ["C", 0.8333, 0.3333, 0.5271], ["C", 0.0, 0.6667, 0.5271], ["C", 0.0, 0.1667, 0.5271], ["Si", 0.1667, 0.5, 0.4859], ["Si", 0.3333, 0.8333, 0.4859], ["Si", 0.1667, 1.0, 0.4859], ["Si", 0.3333, 0.3333, 0.4859], ["Si", 0.5, 0.6667, 0.4859], ["Si", 0.5, 0.1667, 0.4859], ["Si", 0.6667, 0.5, 0.4859], ["Si", 0.8333, 0.8333, 0.4859], ["Si", 0.6667, 1.0, 0.4859], ["Si", 0.8333, 0.3333, 0.4859], ["Si", 0.0, 0.6667, 0.4859], ["Si", 0.0, 0.1667, 0.4859], ["C", 0.1667, 0.6667, 0.4722], ["C", 0.3333, 0.0, 0.4722], ["C", 0.1667, 0.1667, 0.4722], ["C", 0.3333, 0.5, 0.4722], ["C", 0.5, 0.8333, 0.4722], ["C", 0.5, 0.3333, 0.4722], ["C", 0.6667, 0.6667, 0.4722], ["C", 0.8333, 0.0, 0.4722], ["C", 0.6667, 0.1667, 0.4722], ["C", 0.8333, 0.5, 0.4722], ["C", 0.0, 0.8333, 0.4722], ["C", 0.0, 0.3333, 0.4722], ["Si", 0.1667, 0.6667, 0.4312], ["Si", 0.3333, 0.0, 0.4312], ["Si", 0.1667, 0.1667, 0.4312], ["Si", 0.3333, 0.5, 0.4312], ["Si", 0.5, 0.8333, 0.4312], ["Si", 0.5, 0.3333, 0.4312], ["Si", 0.6667, 0.6667, 0.4312], ["Si", 0.8333, 0.0, 0.4312], ["Si", 0.6667, 0.1667, 0.4312], ["Si", 0.8333, 0.5, 0.4312], ["Si", 0.0, 0.8333, 0.4312], ["Si", 0.0, 0.3333, 0.4312], ["C", 1.0, 0.5, 0.4177], ["C", 0.1667, 0.8333, 0.4177], ["C", 0.0, 0.0, 0.4177], ["C", 0.1667, 0.3333, 0.4177], ["C", 0.3333, 0.6667, 0.4177], ["C", 0.3333, 0.1667, 0.4177], ["C", 0.5, 0.5, 0.4177], ["C", 0.6667, 0.8333, 0.4177], ["C", 0.5, 1.0, 0.4177], ["C", 0.6667, 0.3333, 0.4177], ["C", 0.8333, 0.6667, 0.4177], ["C", 0.8333, 0.1667, 0.4177], ["Si", 1.0, 0.5, 0.3765], ["Si", 0.1667, 0.8333, 0.3765], ["Si", 0.0, 0.0, 0.3765], ["Si", 0.1667, 0.3333, 0.3765], ["Si", 0.3333, 0.6667, 0.3765], ["Si", 0.3333, 0.1667, 0.3765], ["Si", 0.5, 0.5, 0.3765], ["Si", 0.6667, 0.8333, 0.3765], ["Si", 0.5, 1.0, 0.3765], ["Si", 0.6667, 0.3333, 0.3765], ["Si", 0.8333, 0.6667, 0.3765], ["Si", 0.8333, 0.1667, 0.3765], ["C", 0.1667, 0.6667, 0.3628], ["C", 0.3333, 0.0, 0.3628], ["C", 0.1667, 0.1667, 0.3628], ["C", 0.3333, 0.5, 0.3628], ["C", 0.5, 0.8333, 0.3628], ["C", 0.5, 0.3333, 0.3628], ["C", 0.6667, 0.6667, 0.3628], ["C", 0.8333, 0.0, 0.3628], ["C", 0.6667, 0.1667, 0.3628], ["C", 0.8333, 0.5, 0.3628], ["C", 0.0, 0.8333, 0.3628], ["C", 0.0, 0.3333, 0.3628], ["H", 0.1667, 0.6667, 0.3396], ["H", 0.3333, 0.0, 0.3396], ["H", 0.1667, 0.1667, 0.3396], ["H", 0.3333, 0.5, 0.3396], ["H", 0.5, 0.8333, 0.3396], ["H", 0.5, 0.3333, 0.3396], ["H", 0.6667, 0.6667, 0.3396], ["H", 0.8333, 0.0, 0.3396], ["H", 0.6667, 0.1667, 0.3396], ["H", 0.8333, 0.5, 0.3396], ["H", 0.0, 0.8333, 0.3396], ["H", 0.0, 0.3333, 0.3396], ["Si", 0.9951, 0.4991, 0.9996], ["Si", 0.1642, 0.8332, 0.9976], ["Si", 0.0002, 0.0019, 0.9993], ["Si", 0.166, 0.3374, 0.9995], ["Si", 0.3274, 0.6648, 0.9986], ["Si", 0.3328, 0.1769, 0.9988], ["Si", 0.5018, 0.505, 0.9995], ["Si", 0.6651, 0.8356, 0.0076], ["Si", 0.4947, 0.0021, 1.0], ["Si", 0.6646, 0.3329, 0.9984], ["Si", 0.8358, 0.6698, 0.9998], ["Si", 0.8286, 0.1679, 0.9987], ["C", 0.1641, 0.6679, 0.0133], ["C", 0.3294, 0.0037, 0.0123], ["C", 0.1647, 0.1698, 0.0136], ["C", 0.3346, 0.503, 0.0135], ["C", 0.4963, 0.834, 0.0129], ["C", 0.5015, 0.3383, 0.0129], ["C", 0.6675, 0.6693, 0.0139], ["C", 0.8327, 0.003, 0.0131], ["C", 0.6637, 0.1671, 0.0136], ["C", 0.829, 0.4999, 0.0133], ["C", 0.0003, 0.8353, 0.0133], ["C", 0.9965, 0.3319, 0.0129], ["Si", 0.1659, 0.6668, 0.0541], ["Si", 0.3321, 0.001, 0.0539], ["Si", 0.1668, 0.1673, 0.0543], ["Si", 0.333, 0.5, 0.0544], ["Si", 0.4985, 0.8332, 0.0552], ["Si", 0.5001, 0.3338, 0.0542], ["Si", 0.6667, 0.6662, 0.0555], ["Si", 0.8342, 0.0015, 0.0552], ["Si", 0.6664, 0.1677, 0.0544], ["Si", 0.8327, 0.4997, 0.0543], ["Si", 0.0011, 0.8336, 0.0542], ["Si", 0.9993, 0.3331, 0.0541], ["C", 0.1667, 0.5, 0.0683], ["C", 0.3333, 0.8333, 0.0683], ["C", 0.1667, 1.0, 0.0683], ["C", 0.3333, 0.3333, 0.0683], ["C", 0.5, 0.6667, 0.0683], ["C", 0.5, 0.1667, 0.0683], ["C", 0.6667, 0.5, 0.0683], ["C", 0.8333, 0.8333, 0.0683], ["C", 0.6667, 1.0, 0.0683], ["C", 0.8333, 0.3333, 0.0683], ["C", 0.0, 0.6667, 0.0683], ["C", 0.0, 0.1667, 0.0683], ["Si", 0.1667, 0.5, 0.1094], ["Si", 0.3333, 0.8333, 0.1094], ["Si", 0.1667, 1.0, 0.1094], ["Si", 0.3333, 0.3333, 0.1094], ["Si", 0.5, 0.6667, 0.1094], ["Si", 0.5, 0.1667, 0.1094], ["Si", 0.6667, 0.5, 0.1094], ["Si", 0.8333, 0.8333, 0.1094], ["Si", 0.6667, 1.0, 0.1094], ["Si", 0.8333, 0.3333, 0.1094], ["Si", 0.0, 0.6667, 0.1094], ["Si", 0.0, 0.1667, 0.1094], ["C", 0.1667, 0.6667, 0.1231], ["C", 0.3333, 0.0, 0.1231], ["C", 0.1667, 0.1667, 0.1231], ["C", 0.3333, 0.5, 0.1231], ["C", 0.5, 0.8333, 0.1231], ["C", 0.5, 0.3333, 0.1231], ["C", 0.6667, 0.6667, 0.1231], ["C", 0.8333, 0.0, 0.1231], ["C", 0.6667, 0.1667, 0.1231], ["C", 0.8333, 0.5, 0.1231], ["C", 0.0, 0.8333, 0.1231], ["C", 0.0, 0.3333, 0.1231], ["Si", 0.1667, 0.6667, 0.1641], ["Si", 0.3333, 0.0, 0.1641], ["Si", 0.1667, 0.1667, 0.1641], ["Si", 0.3333, 0.5, 0.1641], ["Si", 0.5, 0.8333, 0.1641], ["Si", 0.5, 0.3333, 0.1641], ["Si", 0.6667, 0.6667, 0.1641], ["Si", 0.8333, 0.0, 0.1641], ["Si", 0.6667, 0.1667, 0.1641], ["Si", 0.8333, 0.5, 0.1641], ["Si", 0.0, 0.8333, 0.1641], ["Si", 0.0, 0.3333, 0.1641], ["C", 1.0, 0.5, 0.1777], ["C", 0.1667, 0.8333, 0.1777], ["C", 0.0, 0.0, 0.1777], ["C", 0.1667, 0.3333, 0.1777], ["C", 0.3333, 0.6667, 0.1777], ["C", 0.3333, 0.1667, 0.1777], ["C", 0.5, 0.5, 0.1777], ["C", 0.6667, 0.8333, 0.1777], ["C", 0.5, 1.0, 0.1777], ["C", 0.6667, 0.3333, 0.1777], ["C", 0.8333, 0.6667, 0.1777], ["C", 0.8333, 0.1667, 0.1777], ["Si", 1.0, 0.5, 0.2188], ["Si", 0.1667, 0.8333, 0.2188], ["Si", 0.0, 0.0, 0.2188], ["Si", 0.1667, 0.3333, 0.2188], ["Si", 0.3333, 0.6667, 0.2188], ["Si", 0.3333, 0.1667, 0.2188], ["Si", 0.5, 0.5, 0.2188], ["Si", 0.6667, 0.8333, 0.2188], ["Si", 0.5, 1.0, 0.2188], ["Si", 0.6667, 0.3333, 0.2188], ["Si", 0.8333, 0.6667, 0.2188], ["Si", 0.8333, 0.1667, 0.2188], ["C", 0.1667, 0.6667, 0.2325], ["C", 0.3333, 0.0, 0.2325], ["C", 0.1667, 0.1667, 0.2325], ["C", 0.3333, 0.5, 0.2325], ["C", 0.5, 0.8333, 0.2325], ["C", 0.5, 0.3333, 0.2325], ["C", 0.6667, 0.6667, 0.2325], ["C", 0.8333, 0.0, 0.2325], ["C", 0.6667, 0.1667, 0.2325], ["C", 0.8333, 0.5, 0.2325], ["C", 0.0, 0.8333, 0.2325], ["C", 0.0, 0.3333, 0.2325], ["H", 0.1667, 0.6667, 0.2557], ["H", 0.3333, 0.0, 0.2557], ["H", 0.1667, 0.1667, 0.2557], ["H", 0.3333, 0.5, 0.2557], ["H", 0.5, 0.8333, 0.2557], ["H", 0.5, 0.3333, 0.2557], ["H", 0.6667, 0.6667, 0.2557], ["H", 0.8333, 0.0, 0.2557], ["H", 0.6667, 0.1667, 0.2557], ["H", 0.8333, 0.5, 0.2557], ["H", 0.0, 0.8333, 0.2557], ["H", 0.0, 0.3333, 0.2557], ["O", 0.269, 0.7775, 0.8969], ["O", 0.7392, 0.8381, 0.7598], ["O", 0.5148, 0.7488, 0.7163], ["Hf", 0.748, 0.8293, 0.8072], ["Dy", 0.1202, 0.1324, 0.7189], ["Hf", 0.4068, 0.88, 0.8207], ["O", 0.1054, 0.6754, 0.7889], ["O", 0.8248, 0.5738, 0.7938], ["Hf", 0.4275, 0.454, 0.7622], ["O", 0.7687, 0.3275, 0.684], ["O", 0.5903, 0.6112, 0.8066], ["O", 0.6845, 0.2315, 0.8982], ["Hf", 0.5408, 0.8409, 0.7545], ["Hf", 0.2613, 0.9481, 0.8778], ["O", 0.9565, 0.7216, 0.7379], ["O", 0.3226, 0.6664, 0.9639], ["O", 0.4824, 0.3152, 0.6807], ["Hf", 0.3904, 0.5055, 0.8335], ["O", 0.3297, 0.3569, 0.7997], ["O", 0.3309, 0.2018, 0.9635], ["O", 0.0695, 0.9017, 0.8939], ["O", 0.7328, 0.9208, 0.8476], ["O", 0.3827, 0.6194, 0.7612], ["O", 0.2047, 0.3516, 0.8486], ["Hf", 0.4374, 0.7553, 0.8908], ["O", 0.2266, 0.0141, 0.739], ["O", 0.8411, 0.5349, 0.9086], ["Dy", 0.1446, 0.6179, 0.9353], ["Hf", 0.3647, 0.3805, 0.6583], ["Hf", 0.7275, 0.1552, 0.7101], ["O", 0.8818, 0.2502, 0.858], ["O", 0.0107, 0.9997, 0.6312], ["O", 0.3546, 0.8635, 0.7423], ["O", 0.5043, 0.5023, 0.6288], ["O", 0.1824, 0.3565, 0.9644], ["O", 0.8054, 0.1529, 0.9632], ["Hf", 0.3393, 0.4014, 0.9359], ["Hf", 0.1772, 0.6475, 0.6557], ["Hf", 0.0155, 0.2649, 0.6637], ["O", 0.9906, 0.502, 0.6311], ["O", 0.6581, 0.3139, 0.9625], ["O", 0.998, 0.0037, 0.9646], ["Hf", 0.1707, 0.8184, 0.7168], ["O", 0.1174, 0.4648, 0.6799], ["Dy", 0.1653, 0.0249, 0.9377], ["O", 0.0476, 0.431, 0.8982], ["O", 0.2092, 0.857, 0.8367], ["O", 0.5171, 0.4595, 0.8558], ["O", 0.8253, 0.6704, 0.9649], ["O", 0.7361, 0.8215, 0.6856], ["O", 0.3035, 0.7518, 0.6891], ["O", 0.7464, 0.5693, 0.6923], ["Hf", 0.7088, 0.0694, 0.8727], ["O", 0.4173, 0.0325, 0.7955], ["O", 0.5245, 0.1549, 0.7113], ["O", 0.1192, 0.6015, 0.7316], ["Hf", 0.0384, 0.873, 0.6587], ["O", 0.6479, 0.8325, 0.6314], ["O", 0.5886, 0.945, 0.908], ["O", 0.7321, 0.7382, 0.9049], ["O", 0.0258, 0.6842, 0.6774], ["O", 0.4725, 0.2898, 0.7525], ["Hf", 0.7097, 0.5253, 0.8314], ["O", 0.1972, 0.237, 0.9103], ["Hf", 0.781, 0.7456, 0.72], ["O", 0.3616, 0.5713, 0.9114], ["Hf", 0.8754, 0.4247, 0.8779], ["Hf", 0.6447, 0.1413, 0.9403], ["O", 0.4919, 0.9804, 0.857], ["O", 0.3381, 0.1447, 0.8547], ["O", 0.6014, 0.0057, 0.6813], ["O", 0.0347, 0.0741, 0.8559], ["Hf", 0.4313, 0.0776, 0.7529], ["Hf", 0.8219, 0.5025, 0.6591], ["O", 0.1691, 0.2179, 0.6769], ["O", 0.9267, 0.5772, 0.8467], ["O", 0.6169, 0.5547, 0.7388], ["O", 0.5662, 0.8621, 0.7997], ["Hf", 0.6235, 0.3839, 0.7173], ["O", 0.5183, 0.5187, 0.9637], ["O", 0.5179, 0.4047, 0.9135], ["O", 0.3889, 0.0918, 0.9074], ["O", 0.6745, 0.3448, 0.8518], ["O", 0.6349, 0.0583, 0.7487], ["O", 0.1615, 0.8329, 0.9617], ["O", 0.8198, 0.7399, 0.8416], ["O", 0.4901, 0.9986, 0.9646], ["Hf", 0.507, 0.2739, 0.8814], ["O", 0.489, 0.0172, 0.6315], ["O", 0.3521, 0.1829, 0.6326], ["O", 0.4023, 0.5604, 0.6791], ["O", 0.6768, 0.358, 0.6309], ["O", 0.3424, 0.6816, 0.6301], ["Hf", 0.0152, 0.7441, 0.8164], ["O", 0.2683, 0.3776, 0.7319], ["Hf", 0.5547, 0.7989, 0.6706], ["Hf", 0.0606, 0.2531, 0.8814], ["Hf", 0.9496, 0.5587, 0.7584], ["O", 0.1809, 0.3484, 0.6305], ["O", 0.9856, 0.4938, 0.965], ["Hf", 0.7084, 0.5784, 0.9302], ["O", 0.8655, 0.1854, 0.6323], ["O", 0.2508, 0.9718, 0.6793], ["O", 0.7848, 0.375, 0.7402], ["O", 0.3967, 0.6908, 0.8473], ["O", 0.9837, 0.9152, 0.8029], ["O", 0.9982, 0.9064, 0.7005], ["O", 0.8598, 0.6856, 0.6325], ["Dy", 0.1852, 0.1386, 0.8228], ["Hf", 0.2939, 0.5809, 0.7167], ["O", 0.9232, 0.1667, 0.7031], ["Hf", 0.8772, 0.8908, 0.878], ["Hf", 0.4527, 0.1109, 0.6657], ["O", 0.1631, 0.8197, 0.6302], ["O", 0.8716, 0.0633, 0.8967]]}, "structure_after_r2scan": {"lattice_angstrom": [[9.228, 5.328, 0.0], [-9.228, 5.328, 0.0], [0.0, 0.0, 46.031]], "sites_fractional": [["Si", 0.9979, 0.4961, 0.5942], ["Si", 0.1659, 0.8289, 0.5953], ["Si", 0.0008, 0.9974, 0.5962], ["Si", 0.1701, 0.3342, 0.5946], ["Si", 0.339, 0.6682, 0.5945], ["Si", 0.3358, 0.1654, 0.5959], ["Si", 0.5034, 0.4998, 0.5941], ["Si", 0.6663, 0.8324, 0.5958], ["Si", 0.4996, 0.0004, 0.5969], ["Si", 0.6669, 0.3334, 0.5952], ["Si", 0.8358, 0.6661, 0.5962], ["Si", 0.838, 0.166, 0.5968], ["C", 0.1675, 0.6636, 0.5819], ["C", 0.3325, 0.9978, 0.5825], ["C", 0.1681, 0.1653, 0.5826], ["C", 0.3362, 0.5006, 0.5812], ["C", 0.502, 0.8361, 0.5818], ["C", 0.5004, 0.331, 0.5813], ["C", 0.6703, 0.6672, 0.5821], ["C", 0.835, 0.999, 0.5826], ["C", 0.6691, 0.166, 0.5833], ["C", 0.8338, 0.4998, 0.5816], ["C", 0.001, 0.8318, 0.582], ["C", 0.0019, 0.3324, 0.5817], ["Si", 0.1667, 0.666, 0.5406], ["Si", 0.3331, 0.9996, 0.541], ["Si", 0.1669, 0.1661, 0.541], ["Si", 0.3337, 0.5001, 0.5404], ["Si", 0.5004, 0.8343, 0.5408], ["Si", 0.4998, 0.3325, 0.5406], ["Si", 0.6678, 0.667, 0.5409], ["Si", 0.8335, 0.9998, 0.5412], ["Si", 0.6671, 0.166, 0.5414], ["Si", 0.8332, 0.5002, 0.5406], ["Si", 0.9998, 0.833, 0.5409], ["Si", 0.0001, 0.3329, 0.5407], ["C", 0.1667, 0.5, 0.5271], ["C", 0.3333, 0.8333, 0.5271], ["C", 0.1667, 1.0, 0.5271], ["C", 0.3333, 0.3333, 0.5271], ["C", 0.5, 0.6667, 0.5271], ["C", 0.5, 0.1667, 0.5271], ["C", 0.6667, 0.5, 0.5271], ["C", 0.8333, 0.8333, 0.5271], ["C", 0.6667, 1.0, 0.5271], ["C", 0.8333, 0.3333, 0.5271], ["C", 0.0, 0.6667, 0.5271], ["C", 0.0, 0.1667, 0.5271], ["Si", 0.1667, 0.5, 0.4859], ["Si", 0.3333, 0.8333, 0.4859], ["Si", 0.1667, 1.0, 0.4859], ["Si", 0.3333, 0.3333, 0.4859], ["Si", 0.5, 0.6667, 0.4859], ["Si", 0.5, 0.1667, 0.4859], ["Si", 0.6667, 0.5, 0.4859], ["Si", 0.8333, 0.8333, 0.4859], ["Si", 0.6667, 1.0, 0.4859], ["Si", 0.8333, 0.3333, 0.4859], ["Si", 0.0, 0.6667, 0.4859], ["Si", 0.0, 0.1667, 0.4859], ["C", 0.1667, 0.6667, 0.4722], ["C", 0.3333, 0.0, 0.4722], ["C", 0.1667, 0.1667, 0.4722], ["C", 0.3333, 0.5, 0.4722], ["C", 0.5, 0.8333, 0.4722], ["C", 0.5, 0.3333, 0.4722], ["C", 0.6667, 0.6667, 0.4722], ["C", 0.8333, 0.0, 0.4722], ["C", 0.6667, 0.1667, 0.4722], ["C", 0.8333, 0.5, 0.4722], ["C", 0.0, 0.8333, 0.4722], ["C", 0.0, 0.3333, 0.4722], ["Si", 0.1667, 0.6667, 0.4312], ["Si", 0.3333, 0.0, 0.4312], ["Si", 0.1667, 0.1667, 0.4312], ["Si", 0.3333, 0.5, 0.4312], ["Si", 0.5, 0.8333, 0.4312], ["Si", 0.5, 0.3333, 0.4312], ["Si", 0.6667, 0.6667, 0.4312], ["Si", 0.8333, 0.0, 0.4312], ["Si", 0.6667, 0.1667, 0.4312], ["Si", 0.8333, 0.5, 0.4312], ["Si", 0.0, 0.8333, 0.4312], ["Si", 0.0, 0.3333, 0.4312], ["C", 1.0, 0.5, 0.4177], ["C", 0.1667, 0.8333, 0.4177], ["C", 0.0, 0.0, 0.4177], ["C", 0.1667, 0.3333, 0.4177], ["C", 0.3333, 0.6667, 0.4177], ["C", 0.3333, 0.1667, 0.4177], ["C", 0.5, 0.5, 0.4177], ["C", 0.6667, 0.8333, 0.4177], ["C", 0.5, 1.0, 0.4177], ["C", 0.6667, 0.3333, 0.4177], ["C", 0.8333, 0.6667, 0.4177], ["C", 0.8333, 0.1667, 0.4177], ["Si", 1.0, 0.5, 0.3765], ["Si", 0.1667, 0.8333, 0.3765], ["Si", 0.0, 0.0, 0.3765], ["Si", 0.1667, 0.3333, 0.3765], ["Si", 0.3333, 0.6667, 0.3765], ["Si", 0.3333, 0.1667, 0.3765], ["Si", 0.5, 0.5, 0.3765], ["Si", 0.6667, 0.8333, 0.3765], ["Si", 0.5, 1.0, 0.3765], ["Si", 0.6667, 0.3333, 0.3765], ["Si", 0.8333, 0.6667, 0.3765], ["Si", 0.8333, 0.1667, 0.3765], ["C", 0.1667, 0.6667, 0.3628], ["C", 0.3333, 0.0, 0.3628], ["C", 0.1667, 0.1667, 0.3628], ["C", 0.3333, 0.5, 0.3628], ["C", 0.5, 0.8333, 0.3628], ["C", 0.5, 0.3333, 0.3628], ["C", 0.6667, 0.6667, 0.3628], ["C", 0.8333, 0.0, 0.3628], ["C", 0.6667, 0.1667, 0.3628], ["C", 0.8333, 0.5, 0.3628], ["C", 0.0, 0.8333, 0.3628], ["C", 0.0, 0.3333, 0.3628], ["H", 0.1667, 0.6667, 0.3396], ["H", 0.3333, 0.0, 0.3396], ["H", 0.1667, 0.1667, 0.3396], ["H", 0.3333, 0.5, 0.3396], ["H", 0.5, 0.8333, 0.3396], ["H", 0.5, 0.3333, 0.3396], ["H", 0.6667, 0.6667, 0.3396], ["H", 0.8333, 0.0, 0.3396], ["H", 0.6667, 0.1667, 0.3396], ["H", 0.8333, 0.5, 0.3396], ["H", 0.0, 0.8333, 0.3396], ["H", 0.0, 0.3333, 0.3396], ["Si", 0.9956, 0.5003, 0.0], ["Si", 0.1647, 0.8312, 0.9989], ["Si", 0.9978, 0.9987, 0.9993], ["Si", 0.1655, 0.3363, 0.9992], ["Si", 0.328, 0.6648, 0.9982], ["Si", 0.3282, 0.1681, 0.999], ["Si", 0.4981, 0.4995, 0.9988], ["Si", 0.6646, 0.8346, 0.0066], ["Si", 0.4996, 0.0061, 0.9988], ["Si", 0.6645, 0.3359, 0.0016], ["Si", 0.8346, 0.6675, 0.9995], ["Si", 0.8323, 0.1701, 0.9995], ["C", 0.1647, 0.6663, 0.0137], ["C", 0.332, 0.002, 0.0125], ["C", 0.1632, 0.1681, 0.0132], ["C", 0.3339, 0.5014, 0.0129], ["C", 0.4968, 0.8353, 0.0121], ["C", 0.4966, 0.3339, 0.0134], ["C", 0.6649, 0.6669, 0.0129], ["C", 0.8318, 0.0021, 0.0132], ["C", 0.6662, 0.1688, 0.0139], ["C", 0.8306, 0.5013, 0.0144], ["C", 0.9986, 0.8332, 0.0135], ["C", 0.9988, 0.3336, 0.0133], ["Si", 0.166, 0.6662, 0.0542], ["Si", 0.3331, 0.0008, 0.0539], ["Si", 0.1664, 0.1669, 0.0542], ["Si", 0.333, 0.4996, 0.054], ["Si", 0.4986, 0.8335, 0.0548], ["Si", 0.4984, 0.3329, 0.0545], ["Si", 0.6662, 0.6659, 0.055], ["Si", 0.8338, 0.001, 0.0551], ["Si", 0.6666, 0.1674, 0.0547], ["Si", 0.8336, 0.5006, 0.0548], ["Si", 0.0002, 0.8329, 0.0542], ["Si", 1.0, 0.3334, 0.0543], ["C", 0.1667, 0.5, 0.0683], ["C", 0.3333, 0.8333, 0.0683], ["C", 0.1667, 1.0, 0.0683], ["C", 0.3333, 0.3333, 0.0683], ["C", 0.5, 0.6667, 0.0683], ["C", 0.5, 0.1667, 0.0683], ["C", 0.6667, 0.5, 0.0683], ["C", 0.8333, 0.8333, 0.0683], ["C", 0.6667, 1.0, 0.0683], ["C", 0.8333, 0.3333, 0.0683], ["C", 0.0, 0.6667, 0.0683], ["C", 0.0, 0.1667, 0.0683], ["Si", 0.1667, 0.5, 0.1094], ["Si", 0.3333, 0.8333, 0.1094], ["Si", 0.1667, 1.0, 0.1094], ["Si", 0.3333, 0.3333, 0.1094], ["Si", 0.5, 0.6667, 0.1094], ["Si", 0.5, 0.1667, 0.1094], ["Si", 0.6667, 0.5, 0.1094], ["Si", 0.8333, 0.8333, 0.1094], ["Si", 0.6667, 1.0, 0.1094], ["Si", 0.8333, 0.3333, 0.1094], ["Si", 0.0, 0.6667, 0.1094], ["Si", 0.0, 0.1667, 0.1094], ["C", 0.1667, 0.6667, 0.1231], ["C", 0.3333, 0.0, 0.1231], ["C", 0.1667, 0.1667, 0.1231], ["C", 0.3333, 0.5, 0.1231], ["C", 0.5, 0.8333, 0.1231], ["C", 0.5, 0.3333, 0.1231], ["C", 0.6667, 0.6667, 0.1231], ["C", 0.8333, 0.0, 0.1231], ["C", 0.6667, 0.1667, 0.1231], ["C", 0.8333, 0.5, 0.1231], ["C", 0.0, 0.8333, 0.1231], ["C", 0.0, 0.3333, 0.1231], ["Si", 0.1667, 0.6667, 0.1641], ["Si", 0.3333, 0.0, 0.1641], ["Si", 0.1667, 0.1667, 0.1641], ["Si", 0.3333, 0.5, 0.1641], ["Si", 0.5, 0.8333, 0.1641], ["Si", 0.5, 0.3333, 0.1641], ["Si", 0.6667, 0.6667, 0.1641], ["Si", 0.8333, 0.0, 0.1641], ["Si", 0.6667, 0.1667, 0.1641], ["Si", 0.8333, 0.5, 0.1641], ["Si", 0.0, 0.8333, 0.1641], ["Si", 0.0, 0.3333, 0.1641], ["C", 1.0, 0.5, 0.1777], ["C", 0.1667, 0.8333, 0.1777], ["C", 0.0, 0.0, 0.1777], ["C", 0.1667, 0.3333, 0.1777], ["C", 0.3333, 0.6667, 0.1777], ["C", 0.3333, 0.1667, 0.1777], ["C", 0.5, 0.5, 0.1777], ["C", 0.6667, 0.8333, 0.1777], ["C", 0.5, 1.0, 0.1777], ["C", 0.6667, 0.3333, 0.1777], ["C", 0.8333, 0.6667, 0.1777], ["C", 0.8333, 0.1667, 0.1777], ["Si", 1.0, 0.5, 0.2188], ["Si", 0.1667, 0.8333, 0.2188], ["Si", 0.0, 0.0, 0.2188], ["Si", 0.1667, 0.3333, 0.2188], ["Si", 0.3333, 0.6667, 0.2188], ["Si", 0.3333, 0.1667, 0.2188], ["Si", 0.5, 0.5, 0.2188], ["Si", 0.6667, 0.8333, 0.2188], ["Si", 0.5, 1.0, 0.2188], ["Si", 0.6667, 0.3333, 0.2188], ["Si", 0.8333, 0.6667, 0.2188], ["Si", 0.8333, 0.1667, 0.2188], ["C", 0.1667, 0.6667, 0.2325], ["C", 0.3333, 0.0, 0.2325], ["C", 0.1667, 0.1667, 0.2325], ["C", 0.3333, 0.5, 0.2325], ["C", 0.5, 0.8333, 0.2325], ["C", 0.5, 0.3333, 0.2325], ["C", 0.6667, 0.6667, 0.2325], ["C", 0.8333, 0.0, 0.2325], ["C", 0.6667, 0.1667, 0.2325], ["C", 0.8333, 0.5, 0.2325], ["C", 0.0, 0.8333, 0.2325], ["C", 0.0, 0.3333, 0.2325], ["H", 0.1667, 0.6667, 0.2557], ["H", 0.3333, 0.0, 0.2557], ["H", 0.1667, 0.1667, 0.2557], ["H", 0.3333, 0.5, 0.2557], ["H", 0.5, 0.8333, 0.2557], ["H", 0.5, 0.3333, 0.2557], ["H", 0.6667, 0.6667, 0.2557], ["H", 0.8333, 0.0, 0.2557], ["H", 0.6667, 0.1667, 0.2557], ["H", 0.8333, 0.5, 0.2557], ["H", 0.0, 0.8333, 0.2557], ["H", 0.0, 0.3333, 0.2557], ["O", 0.2285, 0.7021, 0.897], ["O", 0.7284, 0.798, 0.7598], ["O", 0.5223, 0.7158, 0.7155], ["Hf", 0.7194, 0.7642, 0.8061], ["Dy", 0.121, 0.1056, 0.7175], ["Hf", 0.3479, 0.7965, 0.8152], ["O", 0.111, 0.6381, 0.7924], ["O", 0.8142, 0.5063, 0.7944], ["Hf", 0.4198, 0.4134, 0.7618], ["O", 0.7639, 0.2954, 0.683], ["O", 0.5624, 0.5388, 0.8035], ["O", 0.6442, 0.1367, 0.8974], ["Hf", 0.5357, 0.8071, 0.7537], ["Hf", 0.2369, 0.8827, 0.879], ["O", 0.9451, 0.678, 0.7396], ["O", 0.3231, 0.6615, 0.9636], ["O", 0.4722, 0.2916, 0.6816], ["Hf", 0.3544, 0.424, 0.8304], ["O", 0.298, 0.2873, 0.7959], ["O", 0.3151, 0.177, 0.9632], ["O", 0.046, 0.8427, 0.8946], ["O", 0.7142, 0.8584, 0.8439], ["O", 0.3772, 0.5812, 0.7593], ["O", 0.1756, 0.2707, 0.8467], ["Hf", 0.3841, 0.6694, 0.8834], ["O", 0.2223, 0.981, 0.7393], ["O", 0.7774, 0.3983, 0.9145], ["Dy", 0.1449, 0.5316, 0.9353], ["Hf", 0.3592, 0.3598, 0.6573], ["Hf", 0.7244, 0.123, 0.7094], ["O", 0.8478, 0.1741, 0.8575], ["O", 0.0039, 0.9847, 0.632], ["O", 0.3476, 0.8247, 0.7424], ["O", 0.5011, 0.4944, 0.6292], ["O", 0.1775, 0.3536, 0.9632], ["O", 0.8227, 0.1693, 0.9637], ["Hf", 0.3239, 0.3438, 0.9353], ["Hf", 0.1753, 0.6347, 0.6556], ["Hf", 0.0119, 0.245, 0.6635], ["O", 0.9894, 0.4917, 0.6308], ["O", 0.6602, 0.335, 0.9655], ["O", 0.9903, 0.995, 0.9647], ["Hf", 0.1567, 0.7858, 0.7168], ["O", 0.1113, 0.4452, 0.679], ["Dy", 0.1396, 0.9796, 0.937], ["O", 0.0167, 0.3537, 0.8972], ["O", 0.1742, 0.8178, 0.8365], ["O", 0.4894, 0.3921, 0.8541], ["O", 0.8178, 0.6527, 0.9644], ["O", 0.746, 0.7757, 0.6815], ["O", 0.2923, 0.7271, 0.6905], ["O", 0.7432, 0.5338, 0.6932], ["Hf", 0.6666, 0.982, 0.8718], ["O", 0.3881, 0.9752, 0.7949], ["O", 0.5168, 0.1178, 0.7092], ["O", 0.1145, 0.5654, 0.7323], ["Hf", 0.0071, 0.8414, 0.6594], ["O", 0.6532, 0.8256, 0.6305], ["O", 0.564, 0.8179, 0.8988], ["O", 0.7362, 0.6523, 0.9031], ["O", 0.0187, 0.6624, 0.678], ["O", 0.4717, 0.2518, 0.7526], ["Hf", 0.6822, 0.4541, 0.8303], ["O", 0.1714, 0.1844, 0.9102], ["Hf", 0.7729, 0.7075, 0.7201], ["O", 0.3263, 0.502, 0.9095], ["Hf", 0.8442, 0.3448, 0.8772], ["Hf", 0.6767, 0.1855, 0.9416], ["O", 0.4398, 0.8798, 0.8548], ["O", 0.3202, 0.084, 0.8545], ["O", 0.6169, 0.9636, 0.6829], ["O", 0.0125, 0.9994, 0.8549], ["Hf", 0.4251, 0.0383, 0.7529], ["Hf", 0.8192, 0.4736, 0.659], ["O", 0.1653, 0.1959, 0.6758], ["O", 0.8974, 0.5124, 0.8495], ["O", 0.6096, 0.5155, 0.7386], ["O", 0.5322, 0.8014, 0.7986], ["Hf", 0.6185, 0.3479, 0.7171], ["O", 0.5071, 0.4918, 0.9626], ["O", 0.4965, 0.3464, 0.914], ["O", 0.3539, 0.0351, 0.9073], ["O", 0.6478, 0.2766, 0.8521], ["O", 0.6281, 0.0257, 0.7485], ["O", 0.1634, 0.8321, 0.964], ["O", 0.7869, 0.6672, 0.8401], ["O", 0.518, 0.027, 0.9634], ["Hf", 0.4794, 0.2122, 0.8814], ["O", 0.4863, 0.0074, 0.6324], ["O", 0.347, 0.1723, 0.6323], ["O", 0.3944, 0.5375, 0.6783], ["O", 0.6709, 0.3468, 0.6306], ["O", 0.3417, 0.6731, 0.6303], ["Hf", 0.9851, 0.6811, 0.8181], ["O", 0.2666, 0.3459, 0.7299], ["Hf", 0.5645, 0.7657, 0.6694], ["Hf", 0.0286, 0.1762, 0.8795], ["Hf", 0.9473, 0.516, 0.7585], ["O", 0.1784, 0.3367, 0.6305], ["O", 0.9837, 0.4925, 0.9654], ["Hf", 0.6912, 0.513, 0.9345], ["O", 0.864, 0.1773, 0.6321], ["O", 0.2322, 0.9506, 0.6802], ["O", 0.7829, 0.3395, 0.7394], ["O", 0.3394, 0.6, 0.8404], ["O", 0.9515, 0.8432, 0.8023], ["O", 0.9885, 0.8726, 0.7037], ["O", 0.8514, 0.6652, 0.6328], ["Dy", 0.1656, 0.0595, 0.8219], ["Hf", 0.292, 0.553, 0.7163], ["O", 0.9246, 0.1434, 0.7034], ["Hf", 0.8513, 0.82, 0.8773], ["Hf", 0.4286, 0.0885, 0.6653], ["O", 0.153, 0.808, 0.6312], ["O", 0.8432, 0.9891, 0.8954]]}, "definitions": "The barrier for holes is the channel's valence edge less the insulator's, and that for electrons is the insulator's conduction edge less the channel's. By our own rule, the glass's valence edge passes over one filled level for every 20 anions, which in oxides usually puts it 0.2 to 0.7 eV under the highest, and with nitrogen can put it further. Its conduction edge passes over up to as many empty levels that are spread over fewer than ten atoms.", "run_times": ["r²SCAN and HSE06 on the channel's crystal in our DFT code (8 atoms): 8 s on 16 vCPUs (Intel Xeon).", "melt, quench and vibrations of the glass with PET-MAD, 6 runs (103 atoms): 875 to 1,876 s each on 4 vCPUs (AMD EPYC, Intel Xeon).", "r²SCAN relaxation of the glass in our DFT code, 6 runs (103 atoms): 170 to 494 s each on 16 vCPUs (AMD EPYC, Intel Xeon).", "levels of the glass in our DFT code, once with HSE06 and twice with dielectric-dependent PBE0, 6 runs (103 atoms): 437 to 1,045 s each on 16 vCPUs (AMD EPYC, Intel Xeon).", "melt and quench of the insulator on the channel with PET-MAD, 10 runs (283 atoms): 906 to 2,776 s each on 16 vCPUs (AMD EPYC, Intel Xeon).", "r²SCAN relaxation of the stack in our DFT code, 10 runs (379 atoms): 238 to 1,894 s each on 16 vCPUs (AMD EPYC, Intel Xeon)."]}